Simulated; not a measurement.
{"formula": "TiO2", "space_group": "P4_2/mnm", "property": "point defect", "of": {"defect": "Ta on Ti's site"}, "method": {"name": "HSE06 supercell at one k-point, with the atoms relaxed from where r²SCAN left them after a search in PBEsol, and corrected for its size, with r²SCAN's changes of energy in a larger supercell of 192 atoms", "program": "VASP 6.6.1, with our DFT code for the band gap and the permittivities, and pydefect 0.10.1 for the correction", "known_error": "Twenty donors' levels were 0.13 eV from measured ones on average, but the eight deeper than 0.1 eV were 0.3 off and the worst 1.2; those tests had no larger supercell and no relaxation in the hybrid."}, "notes": ["Where Ta has a partly filled d or f shell, its levels are less sure, since its starting structures and spins are r²SCAN's, and a hybrid too can misplace such a shell.", "Only the nearest neighbours are listed, so longer bonds may be left out.", "In such a compound of Ti, HSE06's gap may be too wide as well as too narrow, and the levels' depths err with it.", "The remaining notes are on the crystal's structure and ground state.", "A real form can lie above another if it is made at high pressure or temperature. DFT can also misrank two forms, as r²SCAN puts rutile above anatase, and hcp Co above bcc.", "The gap in r²SCAN is typically 20 to 30% too narrow, by our tests."], "structure": {"cell": {"a": 4.597, "c": 2.954}, "sites": [["Ti", "2a", 0, 0, 0], ["O", "4f", 0.3046, 0.3046, 0]], "relaxed_in": "r²SCAN", "starting_structure": "a measured one from the Crystallography Open Database"}, "values": {"host_band_gap_eV": 3.4, "stable_charges": [1, 0], "further_charges_may_be_stable": true, "transition_levels": [{"charges": "+1/0", "above_valence_band_eV": 3.13, "below_conduction_band_eV": 0.27}], "capture_of_a_carrier": {"charge_before": 0, "captures": "hole", "zero_phonon_line_eV": 3.13, "relaxation_energy_eV": 0.75, "mean_phonon_energy_meV": 84, "huang_rhys_factor": 9.0, "classical_barrier_to_nonradiative_capture_eV": 1.88, "emission_peak_if_radiative_eV": 2.38, "emission_width_at_300_K_eV": 0.61}}, "ground_state": {"method": "r²SCAN", "program": "our DFT code", "energy_above_hull_meV_per_atom": 14, "magnetic_order": "none"}, "notes_on_the_results": {"notes": ["Charges from +1 to −1 were calculated, in a supercell of 78 atoms whose images lie 9.7 Å apart. There, at one mean-value k-point, away from Γ, VASP relaxed nine defect structures with PBEsol, and then, with r²SCAN, the best at each charge that the defect held. A relaxation stops, often at its first step in the second functional, once it is predicted to gain under 4 meV more in the first or 8 meV in the second, and that gain is counted. One that runs out of steps may have up to 50 meV left. The size correction (after Kumagai and Oba) uses a static permittivity of over 200.", "VASP then relaxed the perfect cell and two of the defect's structures in HSE06, on the same lattice. The perfect cell's atoms moved by up to 0.01 Å, which gained 0.03 eV, and the defect's structures were given the same moves beforehand. The valence-band top is the perfect cell's highest level, moved by r²SCAN's step from its k-point to the true top. The gap of 3.40 eV is HSE06's by our DFT code on r²SCAN's structure, plus the 0.02 eV by which relaxing widened it at the cell's k-point.", "With r²SCAN, VASP also relaxed the states that are stable or nearly so in a larger supercell, of 192 atoms whose images lie 13.0 Å apart, and corrected them likewise. That changed their energies by +0.03 eV at +1 and −0.01 eV at 0. HSE06 wasn't run in that cell, and its energies at those charges are given the same changes.", "As the Fermi level rises through the gap, the defect's charge goes from +1 to 0. (+1/0) lies 3.13 eV above the valence-band top and 0.27 eV below the conduction-band bottom. No negative state was found to be stable in the gap (but no starting structure put a second electron into the first one's distortion).", "Counting from the valence-band top, the study from r²SCAN's energies, in HSE06's gap of 3.38 eV on r²SCAN's structure, has (+1/0) at 3.22 eV. That study's energy at a charge of 0 isn't plain r²SCAN's, whose self-interaction tends to spread a carrier. The trapped electron's energy is taken from its orbital, as calculated in the same structure without that carrier.", "At a charge of +1, it has 6 O at 1.96 to 1.99 Å, where Ti had 6 O at 1.94 to 1.99 Å. At a charge of 0, with one unpaired electron and 72% of the atoms' spin on one Ti, it has 6 O at 1.95 to 1.99 Å, where Ti had 6 O at 1.94 to 1.99 Å.", "The defect's own relaxation in HSE06 gained 0.01 eV at +1 and 0.07 eV at 0.", "At a charge of 0 the defect can capture a hole from the valence-band top, which frees 3.13 eV. The atoms then move, by 1.1 amu^½ Å in mass-weighted distance, and give 0.75 eV to phonons, so the emission peaks at 2.38 eV. Of that relaxation, 0.19 eV is the correction for the cell's size, mostly for the ions' polarisation beyond it. The motion and its forces are only those within the cell. By the forces that set off that motion, the phonons' mean energy is 84 meV, and so the Huang–Rhys factor is 9.0. That makes the band 0.59 eV wide at half its height in the cold, and 0.61 eV at 300 K. The two states' parabolas cross 1.9 eV up, which is the classical barrier to capture without light. Any error in HSE06's gap passes into these energies. Stiff modes rule the phonons' mean energy, so the Huang–Rhys factor is a lower bound. In our one test, HSE06 put the emission of C in GaN 0.6 eV too low.", "The remaining notes are on the crystal's structure and ground state.", "The crystal lies 14 meV per atom above another structure of this formula, a measured one (COD 7206075) in space group I4_1/amd."]}, "run_times": {"this_property": ["Our DFT code, r²SCAN single point (6 atoms, 144 k-points): 5 s on 4 vCPUs (AMD EPYC).", "Our DFT code, HSE06 single point with band energies (6 atoms, 200 k-points, bands at 3 k-points): 17 s on 16 vCPUs (AMD EPYC).", "Our DFT code, r²SCAN single point with band energies (6 atoms, 490 k-points, bands at 4 k-points): 9 s on 4 vCPUs (Intel Xeon).", "Our DFT code, r²SCAN DFPT Γ-point phonons, permittivity and Born charges with their ground state (6 atoms, 216 k-points, 216-point k-mesh for the density and further k-points of its own for the field's response): 23 s on 4 vCPUs (AMD EPYC).", "Our DFT code, r²SCAN DFPT Γ-point phonons with their ground state (6 atoms, 882 k-points): 14 s on 16 vCPUs (AMD EPYC).", "pydefect, finite-size charge corrections, 18 runs: 2 to 5 s each on 4 vCPUs, summing to 46 s.", "Its runs, timed or not, include those on the perfect crystal, and the semilocal search for the defect's structures."]}}